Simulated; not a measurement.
{"formula": "C12H13CuN3O8", "space_group": "P-1", "property": "electric field gradients and quadrupole couplings", "method": {"name": "r²SCAN+rVV10", "program": "dft", "known_error": "In our tests on 74 crystals, none a known magnet or with a U, 83 quadrupole couplings lay typically 10% from the measured ones, but small ones can be far off, and in four salts with nearly degenerate d orbitals Fe's Mössbauer splittings were mostly 1.6 to 3 times too large."}, "notes": ["The gradients are for atoms at rest. Vzz is the tensor's principal value of largest size. A coupling is the size of eQVzz/h, for the isotope's tabulated quadrupole moment Q (Stone, IAEA, INDC(NDS)-0833, 2021). A site's number counts its element's sites in the structure's order.", "The gradients are those of the magnetic state, whose order, uneven filling of the orbitals or slight distortion can give a site a gradient or an asymmetry that the structure's symmetry forbids. Where it makes a site's atoms differ, the largest is given. An NQR line leaves out the hyperfine field of that order, which would split it.", "Our tests had no ²H, and no ¹⁴N in a molecule. Where water or a CH₃, NH₃ or NH₄ group turns, a measured coupling is an average, and can be far smaller.", "The remaining notes are on the crystal's structure and ground state.", "r²SCAN binds monovalent Cu in oxides too weakly against divalent Cu and the metal, by about 0.1 eV for each Cu atom in our test against measurement. So it makes Cu₂O unstable against CuO and Cu, though the real one is stable.", "Without a U, the gap in r²SCAN+rVV10 of a compound with moments on an open d shell can be several times too narrow.", "r²SCAN+rVV10 can choose the wrong magnetic order, or give one to a crystal that really has none."], "caution": "Some of these results are doubtful; see the notes after them.", "values": {"sites": {"N1": {"Vzz_1e21_V_per_m2": -2.55, "asymmetry": 0.05, "isotope": "14N", "quadrupole_coupling_size_MHz": 1.26, "highest_NQR_line_MHz": 0.96}, "N2": {"Vzz_1e21_V_per_m2": 7.23, "asymmetry": 0.4, "isotope": "14N", "quadrupole_coupling_size_MHz": 3.57, "highest_NQR_line_MHz": 3.03}, "N3": {"Vzz_1e21_V_per_m2": 6.24, "asymmetry": 0.89, "isotope": "14N", "quadrupole_coupling_size_MHz": 3.09, "highest_NQR_line_MHz": 3.0}, "H1": {"Vzz_1e21_V_per_m2": 2.85, "asymmetry": 0.03, "isotope": "2H", "quadrupole_coupling_size_MHz": 0.197, "highest_NQR_line_MHz": 0.149}, "H2": {"Vzz_1e21_V_per_m2": 2.91, "asymmetry": 0.06, "isotope": "2H", "quadrupole_coupling_size_MHz": 0.201, "highest_NQR_line_MHz": 0.154}, "H3": {"Vzz_1e21_V_per_m2": 3.36, "asymmetry": 0.13, "isotope": "2H", "quadrupole_coupling_size_MHz": 0.232, "highest_NQR_line_MHz": 0.182}, "H4": {"Vzz_1e21_V_per_m2": 2.82, "asymmetry": 0.05, "isotope": "2H", "quadrupole_coupling_size_MHz": 0.195, "highest_NQR_line_MHz": 0.148}, "H5": {"Vzz_1e21_V_per_m2": 2.08, "asymmetry": 0.17, "isotope": "2H", "quadrupole_coupling_size_MHz": 0.144, "highest_NQR_line_MHz": 0.114}, "H6": {"Vzz_1e21_V_per_m2": 2.7, "asymmetry": 0.05, "isotope": "2H", "quadrupole_coupling_size_MHz": 0.187, "highest_NQR_line_MHz": 0.142}, "H7": {"Vzz_1e21_V_per_m2": 2.69, "asymmetry": 0.03, "isotope": "2H", "quadrupole_coupling_size_MHz": 0.186, "highest_NQR_line_MHz": 0.141}, "H8": {"Vzz_1e21_V_per_m2": 2.86, "asymmetry": 0.04, "isotope": "2H", "quadrupole_coupling_size_MHz": 0.198, "highest_NQR_line_MHz": 0.15}, "H9": {"Vzz_1e21_V_per_m2": 2.89, "asymmetry": 0.04, "isotope": "2H", "quadrupole_coupling_size_MHz": 0.2, "highest_NQR_line_MHz": 0.152}, "H10": {"Vzz_1e21_V_per_m2": 2.9, "asymmetry": 0.19, "isotope": "2H", "quadrupole_coupling_size_MHz": 0.2, "highest_NQR_line_MHz": 0.16}, "H11": {"Vzz_1e21_V_per_m2": 3.12, "asymmetry": 0.13, "isotope": "2H", "quadrupole_coupling_size_MHz": 0.216, "highest_NQR_line_MHz": 0.169}, "H12": {"Vzz_1e21_V_per_m2": 2.76, "asymmetry": 0.05, "isotope": "2H", "quadrupole_coupling_size_MHz": 0.191, "highest_NQR_line_MHz": 0.145}, "H13": {"Vzz_1e21_V_per_m2": 2.45, "asymmetry": 0.16, "isotope": "2H", "quadrupole_coupling_size_MHz": 0.169, "highest_NQR_line_MHz": 0.134}, "Cu": {"Vzz_1e21_V_per_m2": -14.1, "asymmetry": 0.13, "Vzz_axis": "at 84° to its shortest bond (to O)", "isotope": "63Cu", "quadrupole_coupling_size_MHz": 74.9, "highest_NQR_line_MHz": 37.6}, "C1": {"Vzz_1e21_V_per_m2": -1.71, "asymmetry": 0.35}, "C2": {"Vzz_1e21_V_per_m2": 1.69, "asymmetry": 0.6}, "C3": {"Vzz_1e21_V_per_m2": 3.36, "asymmetry": 0.28}, "C4": {"Vzz_1e21_V_per_m2": 3.53, "asymmetry": 0.42}, "C5": {"Vzz_1e21_V_per_m2": -3.14, "asymmetry": 0.62}, "C6": {"Vzz_1e21_V_per_m2": 3.28, "asymmetry": 0.12}, "C7": {"Vzz_1e21_V_per_m2": -2.89, "asymmetry": 0.33}, "C8": {"Vzz_1e21_V_per_m2": 1.4, "asymmetry": 0.24}, "C9": {"Vzz_1e21_V_per_m2": 3.23, "asymmetry": 0.23}, "C10": {"Vzz_1e21_V_per_m2": 3.06, "asymmetry": 0.31}, "C11": {"Vzz_1e21_V_per_m2": 3.28, "asymmetry": 0.1}, "C12": {"Vzz_1e21_V_per_m2": 3.69, "asymmetry": 0.33}, "O1": {"Vzz_1e21_V_per_m2": 10.2, "asymmetry": 0.65, "isotope": "17O", "quadrupole_coupling_size_MHz": 6.31, "highest_NQR_line_MHz": 1.77}, "O2": {"Vzz_1e21_V_per_m2": -22.0, "asymmetry": 0.68, "isotope": "17O", "quadrupole_coupling_size_MHz": 13.6, "highest_NQR_line_MHz": 3.81}, "O3": {"Vzz_1e21_V_per_m2": -12.6, "asymmetry": 0.56, "isotope": "17O", "quadrupole_coupling_size_MHz": 7.79, "highest_NQR_line_MHz": 2.22}, "O4": {"Vzz_1e21_V_per_m2": -22.0, "asymmetry": 0.68, "isotope": "17O", "quadrupole_coupling_size_MHz": 13.6, "highest_NQR_line_MHz": 3.8}, "O5": {"Vzz_1e21_V_per_m2": -12.5, "asymmetry": 0.54, "isotope": "17O", "quadrupole_coupling_size_MHz": 7.73, "highest_NQR_line_MHz": 2.21}, "O6": {"Vzz_1e21_V_per_m2": -12.1, "asymmetry": 0.51, "isotope": "17O", "quadrupole_coupling_size_MHz": 7.47, "highest_NQR_line_MHz": 2.14}, "O7": {"Vzz_1e21_V_per_m2": -12.7, "asymmetry": 0.63, "isotope": "17O", "quadrupole_coupling_size_MHz": 7.88, "highest_NQR_line_MHz": 2.22}, "O8": {"Vzz_1e21_V_per_m2": -11.8, "asymmetry": 0.61, "isotope": "17O", "quadrupole_coupling_size_MHz": 7.3, "highest_NQR_line_MHz": 2.06}}}, "structure": {"cell": {"a": 6.885, "b": 8.917, "c": 12.181, "alpha": 98.3, "beta": 105.7, "gamma": 103.42}, "sites": [["N", "2i", 0.0625, 0.2123, 0.0301], ["N", "2i", 0.2032, 0.1463, 0.599], ["N", "2i", 0.324, 0.0592, 0.6454], ["H", "2i", 0.0533, 0.5901, 0.1046], ["H", "2i", 0.0695, 0.0533, 0.2581], ["H", "2i", 0.1084, 0.523, 0.4198], ["H", "2i", 0.1371, 0.5293, 0.7698], ["H", "2i", 0.2067, 0.4453, 0.327], ["H", "2i", 0.2756, 0.8386, 0.8401], ["H", "2i", 0.3096, 0.7513, 0.7094], ["H", "2i", 0.3797, 0.6937, 0.1127], ["H", "2i", 0.4257, 0.1807, 0.0105], ["H", "2i", 0.4705, 0.0739, 0.6364], ["H", "2i", 0.4549, 0.7561, 0.4939], ["H", "2i", 0.5094, 0.9165, 0.8055], ["H", "2i", 0.5012, 0.3541, 0.4128], ["Cu", "2i", 0.2013, 0.2991, 0.4992], ["C", "2i", 0.0304, 0.1097, 0.6318], ["C", "2i", 0.0418, 0.9976, 0.7005], ["C", "2i", 0.0929, 0.3866, 0.893], ["C", "2i", 0.1242, 0.8054, 0.411], ["C", "2i", 0.1772, 0.2886, 0.959], ["C", "2i", 0.2001, 0.4535, 0.8228], ["C", "2i", 0.2345, 0.9687, 0.7087], ["C", "2i", 0.3393, 0.8635, 0.7698], ["C", "2i", 0.366, 0.2584, 0.9584], ["C", "2i", 0.3896, 0.4242, 0.82], ["C", "2i", 0.4729, 0.3282, 0.8891], ["C", "2i", 0.5021, 0.4917, 0.7406], ["O", "2i", 0.0667, 0.7035, 0.4694], ["O", "2i", 0.1135, 0.7726, 0.9787], ["O", "2i", 0.1279, 0.4232, 0.3854], ["O", "2i", 0.1464, 0.1359, 0.0944], ["O", "2i", 0.2966, 0.8303, 0.3926], ["O", "2i", 0.3023, 0.4837, 0.2304], ["O", "2i", 0.3897, 0.5171, 0.6472], ["O", "2i", 0.4337, 0.2666, 0.4461]], "relaxed_in": "r²SCAN+rVV10", "starting_structure": "a measured one from the Crystallography Open Database"}, "ground_state": {"method": "r²SCAN+rVV10", "program": "dft", "energy_above_hull_meV_per_atom": 275, "magnetic_order": "antiferromagnetic", "kind_of_order_is_decided_in_this_method": false}, "notes_on_the_results": {"notes": ["By Löwdin's projections, Cu's d orbitals hold 9.26 electrons, and dxy + dx²−y² − (dxz + dyz)/2 − dz² is −0.63, with z along the axis of Vzz. These counts move charge from anions to cations, so they compare only between sites with like neighbours, and to about 0.03 electron. A positive imbalance makes Vzz more positive, but uneven p orbitals, which aren't counted, often outweigh it.", "Where the asymmetry is near 1, Vzz's sign and axis say little.", "The remaining notes are on the crystal's structure and ground state.", "Its volume ends 7% smaller than in the measured structure from which it began. The calculation leaves out thermal and zero-point expansion.", "The magnetic order is undecided, since the lowest states are too close to rank with confidence.", "The gap depends on the order: in r²SCAN+rVV10 and on the same k-points, another state, with a net moment of 1.0 μB per formula unit, has a gap that is 0.08 eV narrower."]}, "run_times": {"this_property": ["r²SCAN+rVV10 single point with electric field gradients (74 atoms, 72 k-points, spin-polarised): 5.4 min on 16 vCPUs (Intel Xeon).", "r²SCAN+rVV10 single point (74 atoms, 72 k-points, spin-polarised): 5.5 min on 16 vCPUs (Intel Xeon).", "Together these used 2.9 vCPU-hours."]}}